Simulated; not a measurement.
{"formula": "YPt7Ge2", "space_group": "I4/mmm", "property": "electric field gradients and quadrupole couplings", "method": {"name": "r²SCAN", "program": "dft", "known_error": "These runs use's own PAW data, which differ from the ground state's."}, "notes": ["The gradients are for atoms at rest. Vzz is the tensor's principal value of largest size. A coupling is the size of eQVzz/h, for the isotope's tabulated quadrupole moment Q (Stone, IAEA, INDC(NDS)-0833, 2021). A site's number counts its element's sites in the structure's order.", "Spin–orbit coupling is left out, which can move the gradients at and beside Pt. In our tests it moved some heavy elements' by next to nothing, and Bi's in Bi₂Se₃ by over half."], "caution": "Some of these results are doubtful; see the notes after them.", "structure": {"cell": {"a": 4.06, "c": 20.427}, "sites": [["Y", "2a", 0, 0, 0], ["Pt", "2b", 0, 0, 0.5], ["Pt", "4d", 0, 0.5, 0.25], ["Pt", "8g", 0, 0.5, 0.1035], ["Ge", "4e", 0, 0, 0.3249]], "relaxed_in": "r²SCAN", "starting_structure": "a calculated one from the Alexandria database"}, "values": {"sites": {"Y": {"Vzz_1e21_V_per_m2": -0.96, "asymmetry": 0.0}, "Pt1": {"Vzz_1e21_V_per_m2": -17.4, "asymmetry": 0.0, "Vzz_axis": "along c"}, "Pt2": {"Vzz_1e21_V_per_m2": 4.25, "asymmetry": 0.0, "Vzz_axis": "along c"}, "Pt3": {"Vzz_1e21_V_per_m2": -6.31, "asymmetry": 0.68, "Vzz_axis": "at right angles to c"}, "Ge": {"Vzz_1e21_V_per_m2": 0.6, "asymmetry": 0.0, "isotope": "73Ge", "quadrupole_coupling_size_MHz": 2.84, "highest_NQR_line_MHz": 0.473}}}, "ground_state": {"method": "r²SCAN", "program": "dft", "energy_above_hull_meV_per_atom": 10, "magnetic_order": "none"}, "notes_on_the_results": {"notes": ["At Pt2, a coarser mesh of k-points changes the gradient by 5%.", "By Löwdin's projections in the DFT code, Pt1's d orbitals hold 9.06 electrons, and dxy + dx²−y² − (dxz + dyz)/2 − dz² is +0.03, with z along the axis of Vzz; Pt2's d orbitals hold 9.04 electrons, and dxy + dx²−y² − (dxz + dyz)/2 − dz² is −0.02, with z along the axis of Vzz; Pt3's d orbitals hold 9.03 electrons, and dxy + dx²−y² − (dxz + dyz)/2 − dz² is +0.12, with z along the axis of Vzz. These counts move charge from anions to cations, so they compare only between sites with like neighbours, and to about 0.03 electron. A positive imbalance makes Vzz more positive, but uneven p orbitals, which aren't counted, often outweigh it.", "The gradient at Pt1, Pt2 and Pt3 is what is left of large parts that cancel.", "At Y and Ge, a coarser mesh of k-points may change the gradient by up to a quarter, or by 0.04 × 10²¹ V/m² where it is small.", "We haven't compared a gradient at Pt1, Pt2 and Pt3 with measurement, so the known error doesn't cover it."]}, "run_times": {"this_property": ["r²SCAN single point with electric field gradients (10 atoms, 2,304 k-points): 51 s on 4 vCPUs (Intel Xeon).", "r²SCAN single point with electric field gradients on a coarser k-mesh as a check (10 atoms, 1,152 k-points): 26 s on 4 vCPUs (Intel Xeon).", "r²SCAN single point (10 atoms, 576 k-points): 22 s on 4 vCPUs (AMD EPYC).", "Together these used 6.6 vCPU-minutes."]}}